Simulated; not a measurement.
{"formula": "LiSr3RuO6", "space_group": "R-3c", "property": "band gap", "method": {"name": "HSE06, without phonons or spin–orbit coupling", "program": "dft", "known_error": "In our one test on a magnet of a 4d or 5d metal HSE06's gap was about 2 eV wider than the measured one, and in 44 magnetic insulators of 3d metals it missed by 0.7 eV on average."}, "notes": ["Excitations within a partly filled d shell can absorb light far below this gap.", "Coordinates of k are in the reciprocal axes of the conventional cell.", "The remaining notes are on the crystal's structure and ground state.", "r²SCAN can choose the wrong magnetic order, or give one to a crystal that really has none."], "caution": "The crystal's structure or ground state is in some doubt; see the notes after the results.", "structure": {"cell": {"a": 9.643, "c": 11.088}, "sites": [["Li", "6a", 0, 0, 0.25], ["Sr", "18e", 0.3587, 0, 0.25], ["Ru", "6b", 0, 0, 0], ["O", "36f", 0.0216, 0.1739, 0.395]], "relaxed_in": "r²SCAN", "starting_structure": "a calculated one from the Materials Project"}, "values": {"band_gap_eV": 2.93, "gap_type": "direct", "valence_top_at": "zone-boundary point k = (0.5, 0, 0.5)", "conduction_bottom_at": "zone-boundary point k = (0.5, 0, 0.5)", "least_direct_gap_eV": 2.93}, "ground_state": {"method": "r²SCAN", "program": "dft", "energy_above_hull_meV_per_atom": 0, "band_gap_eV": 1.62, "magnetic_order": "antiferromagnetic"}, "notes_on_the_results": {"notes": ["The remaining notes are on the crystal's structure and ground state.", "The ground state leaves out spin–orbit coupling, which is strong on Ru, and can change or remove the moments, and with them the order and any gap."]}, "run_times": {"this_property": ["HSE06 single point with band energies (22 atoms, 3×3×3 k-mesh, bands at 3 k-points, spin-polarised): 48 s on 16 vCPUs (AMD EPYC)."]}}